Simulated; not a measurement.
{"formula": "La2CoS", "space_group": "Cmcm", "property": "relaxed structure and formation energy", "method": {"name": "r²SCAN+rVV10", "program": "dft", "known_error": "On compounds with a large volume per atom in our tests, it missed measured formation enthalpies by 0.06 eV per atom and volumes by 1.7% on average. Its competing phases and elements may have used any of our builds. Put on one zero, their energies agreed within 0.13 meV per atom in nine of ten, but about one magnetic run in fifty ended in another state."}, "notes": ["A learned potential took the relaxation's first steps, and DFT finished it. No distortion of lower symmetry was looked for, except any that an order of spins or orbitals brings, so the crystal may be unstable against one.", "The hull is built from a list of measured and predicted phases of these elements, in the same method. Most of those were relaxed by a learned potential and then loosely by DFT, which in a few left the potential's cell as it was.", "In our tests the cohesive energies of 22 transition metals missed by 0.4 eV per atom on average, and a compound carries its elements' errors in proportion.", "The states at the Fermi level are averaged over about 0.1 eV.", "A label such as La1 counts that element's sites, in the structure's order.", "Our list of phases has no other structure of this formula, so none was compared.", "r²SCAN+rVV10 can give a metal moments that are too large, or that the real one lacks, and can choose the wrong order."], "structure": {"cell": {"a": 4.146, "b": 24.284, "c": 4.063}, "sites": [["La", "4c", 0, 0.0667, 0.25], ["La", "4c", 0, 0.3099, 0.25], ["Co", "4c", 0, 0.4786, 0.25], ["S", "4c", 0, 0.1899, 0.25]], "relaxed_in": "r²SCAN+rVV10", "before_relaxation": {"source": "a calculated one from the Alexandria database", "space_group": "Cmcm", "cell": {"a": 4.117, "b": 24.006, "c": 4.11}, "sites": [["La", "4c", 0, 0.0664, 0.25], ["La", "4c", 0, 0.3105, 0.25], ["Co", "4c", 0, 0.4797, 0.25], ["S", "4c", 0, 0.1896, 0.25]]}}, "values": {"formation_energy_eV_per_atom": -1.18, "energy_above_hull_meV_per_atom": 80, "cohesive_energy_eV_per_atom": 5.31, "band_gap_eV": 0.0, "states_at_fermi_level_per_eV_per_atom": 0.43, "unenhanced_sommerfeld_coefficient_mJ_per_K2_per_mol_of_atoms": 1.01, "density_g_per_cm3": 5.99, "volume_Å3_per_atom": 25.57, "magnetic_order": "antiferromagnetic", "kind_of_order_is_decided_in_this_method": true, "net_moment_μB_per_formula_unit": 0.0, "dimensions_of_bonding": 3, "is_polar": false, "nearest_neighbours_Å": {"Co–Co": 2.28, "La–S": 2.9, "La–Co": 2.98}, "neighbours": {"La1": "6 Co (2 at 2.98 and 4 at 3.10 Å) and 1 S at 2.99 Å", "La2": "5 S (4 at 2.90 and 1 at 2.91 Å) [LaS₅ square pyramid]", "Co": "2 Co at 2.28 Å (126° apart) and 6 La (2 at 2.98 and 4 at 3.10 Å)", "S": "6 La (4 at 2.90, 1 at 2.91 and 1 at 2.99 Å) [SLa₆ octahedron]"}, "shortest_distances_of_other_pairs_Å": {"La–La": 3.82}, "lowest_mixture_of_other_formulas": [{"formula": "LaCo", "space_group": "P6_3/mmc", "share_of_atoms": 0.5, "formation_energy_eV_per_atom": -0.054, "structure_is_from": "our own calculations"}, {"formula": "LaS", "space_group": "Fm-3m", "share_of_atoms": 0.5, "formation_energy_eV_per_atom": -2.466, "structure_is_from": "the Materials Project"}], "energy_above_that_mixture_meV_per_atom": 80}, "notes_on_the_results": {"notes": ["Through its 1 S, La1 shares corners with 5 La (La–S–La 90 to 180°). Through its 5 S, La2 shares edges with 8 La, and corners with 9 La (La–S–La 90 to 180°). That count leaves out Co.", "The formation energy is relative to double hcp La, ferromagnetic fcc Co (lower in r²SCAN+rVV10 than its usual form) and orthorhombic S₈."]}, "run_times": {"relaxation_and_ground_state": ["The learned potential PET-OMat, first guess at the structure, which DFT may not use (8 atoms): 10 s on 4 vCPUs (Intel Xeon).", "r²SCAN+rVV10 single point, 2 runs (8 atoms): 15 s (42 k-points, spin-polarised) and 16 s (240 k-points, light settings) on 4 vCPUs (AMD EPYC).", "r²SCAN+rVV10 single point, 11 runs (spin-polarised): from 10 s (8 atoms, 240 k-points, light settings) to 35 s (16 atoms, 216 k-points) on 16 vCPUs (AMD EPYC), summing to 3.7 min.", "r²SCAN+rVV10 relaxation, 3 runs (spin-polarised): from 29 s (8 atoms, 243 k-points, 6 steps) to 48 s (16 atoms, 216 k-points, 4 steps) on 16 vCPUs (AMD EPYC), summing to 1.9 min.", "r²SCAN+rVV10 single point with band energies (16 atoms, 216 k-points, bands at 181 k-points, spin-polarised): 1.7 min on 16 vCPUs (AMD EPYC).", "Together these used 2.0 vCPU-hours."]}}